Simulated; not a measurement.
{"formula": "CuP2Se", "space_group": "Pbca", "property": "band gap", "method": {"name": "HSE06, without phonons or spin–orbit coupling, but for the values that name the coupling", "program": "dft", "known_error": "In our tests on 80 compounds of Cu or Ag, HSE06 missed the measured gap by 0.35 eV on average, and was usually too narrow."}, "notes": ["HSE06's band edges were sought on its k-mesh, at points where the ground state's bands lie at or near their edges, and where its own levels pointed to a narrower gap. So a place that symmetry doesn't fix is usually taken from those bands, and is only rough.", "Coordinates of k are in the reciprocal axes of the conventional cell."], "structure": {"cell": {"a": 5.596, "b": 6.492, "c": 16.638}, "sites": [["Cu", "8c", 0.1613, 0.0742, 0.1205], ["P", "8c", 0.1975, 0.7161, 0.4072], ["P", "8c", 0.1959, 0.52, 0.996], ["Se", "8c", 0.0095, 0.7447, 0.6807]], "relaxed_in": "r²SCAN+rVV10", "starting_structure": "a calculated one from the Materials Cloud three-dimensional crystals database, as copied in the data set Massive Atomic Diversity"}, "values": {"band_gap_eV": 1.46, "gap_type": "indirect", "valence_top_at": "near k = (0.4, 0, 0)", "conduction_bottom_at": "near k = (0.28, 0, 0)", "least_direct_gap_eV": 1.54, "least_direct_gap_at": "near k = (0.3, 0, 0.01)", "band_gap_with_spin_orbit_eV": 1.46}, "ground_state": {"method": "r²SCAN+rVV10", "program": "dft", "energy_above_hull_meV_per_atom": 0, "band_gap_eV": 0.86, "magnetic_order": "none"}, "notes_on_the_results": {"notes": ["At their nearest, the two edges' k-points lie 0.14 Å⁻¹ apart.", "Spin–orbit coupling doesn't change the gap in r²SCAN on this structure, and so is taken not to change HSE06's."]}, "run_times": {"this_property": ["HSE06 single point with band energies (32 atoms, 30 k-points, bands at 10 k-points): 90 s on 32 vCPUs (AMD EPYC).", "r²SCAN single point (32 atoms, 18 k-points): 38 s on 4 vCPUs (Intel Xeon).", "r²SCAN single point (32 atoms, 72 k-points): 14 s on 16 vCPUs (AMD EPYC).", "r²SCAN single point with band energies, 3 runs (32 atoms, 40 k-points): from 19 s (bands at 23 k-points) to 37 s (bands at 79 k-points) on 16 vCPUs (AMD EPYC), summing to 80 s.", "r²SCAN+SOC single point with band energies (32 atoms, 32 k-points, with a search for the band edges over many further k-points): 50 s on 16 vCPUs (AMD EPYC).", "Together these used 89 vCPU-minutes.", "Of these, the runs added for a study of the band edges with spin–orbit coupling (methods run: r²SCAN, r²SCAN+SOC) used 41 vCPU-minutes.", "A calculation may also rest on runs that weren't added for it."]}}